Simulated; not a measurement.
{"formula": "Tl2VI4Br2", "space_group": "C2/m", "property": "Bader charges", "method": {"name": "r²SCAN+U+rVV10 (U = 1 eV on V), with Bader's analysis of the density", "program": "our DFT code", "known_error": "In our tests on over 100 crystals, our DFT code's and VASP's mean charges of an element differed by 0.01 e in the median, and by about 0.3 e at most, in perchlorates, where our DFT code's match a calculation with all the electrons."}, "notes": ["A Bader charge is not an oxidation state: in a salt it's usually smaller, and in an alloy it also counts how the atoms share the space.", "Our own script averages the atoms' charges, and gives any maximum of the density on a bond between two like atoms of a non-metal or metalloid to those atoms.", "The values leave out spin–orbit coupling.", "The remaining notes are on the crystal's structure and ground state.", "In our tests on five chlorides and bromides, the gap in r²SCAN with a U was up to 1.5 eV too narrow.", "With spin–orbit coupling a gap in r²SCAN+U+rVV10 is usually too narrow, so it needn't be nearer the real one than the gap without.", "r²SCAN+U+rVV10 can choose the wrong magnetic order, or give one to a crystal that really has none."], "caution": "The crystal's structure or ground state is in some doubt; see the notes after the results.", "values": {"mean_charges_e": {"Tl": 0.66, "V": 1.58, "I": -0.47, "Br": -0.5}, "mean_basin_volumes_Å3": {"Tl": 32.3, "V": 10.4, "I": 41.0, "Br": 32.6}}, "structure": {"cell": {"a": 12.334, "b": 7.919, "c": 6.246, "beta": 94.46}, "sites": [["Tl", "4i", 0.3538, 0, 0.754], ["V", "2a", 0, 0, 0], ["I", "8j", 0.1081, 0.2501, 0.7899], ["Br", "4i", 0.1408, 0, 0.2835]], "relaxed_in": "r²SCAN+U+rVV10 (U = 1 eV on V)", "starting_structure": "a calculated one from the Alexandria database"}, "ground_state": {"method": "r²SCAN+U+rVV10", "program": "our DFT code", "energy_above_hull_meV_per_atom": 98, "magnetic_order": "ferromagnetic", "kind_of_order_is_decided_in_this_method": false}, "notes_on_the_results": {"notes": ["The remaining notes are on the crystal's structure and ground state.", "The crystal's strongest bonds, judged by their lengths, formed layers before its relaxation, and now form a three-dimensional network.", "The magnetic order is undecided, since the lowest states are too close to rank with confidence."]}, "run_times": {"this_property": ["Our DFT code, r²SCAN+U+rVV10 single point with Bader charges (9 atoms, 192 k-points, spin-polarised): 96 s on 16 vCPUs (Intel Xeon)."]}}